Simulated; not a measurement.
{"formula": "Ti3NiRhIrGa3", "space_group": "P-6", "property": "plasma frequency and Fermi velocity", "method": {"name": "r²SCAN", "program": "The DFT code and BoltzTraP2 26.3.1", "known_error": "In our tests on 28 metals, its plasma frequencies missed the measured ones by 13% in the median and were mostly too high, most of all in the magnets Fe and FeSn, at 1.7 and 2.6 times the measured."}, "notes": ["BoltzTraP2 interpolated the bands from 464 irreducible k-points. The sums over the Fermi surface are at 300 K, without spin–orbit coupling. The plasma frequency is Drude's, unscreened. All electrons are taken to have one mean free path λ, which isn't calculated. Correlations that make electrons heavier are left out."], "structure": {"cell": {"a": 7.082, "c": 3.002}, "sites": [["Ti", "3j", 0.3852, 0.0008, 0], ["Ni", "1a", 0, 0, 0], ["Rh", "1d", "1/3", "2/3", 0.5], ["Ir", "1f", "2/3", "1/3", 0.5], ["Ga", "3k", 0.0025, 0.7311, 0.5]], "relaxed_in": "r²SCAN", "starting_structure": "a calculated one from the Open Quantum Materials Database"}, "values": {"plasma_frequency_eV": 1.45, "rms_fermi_velocity_1e5_m_per_s": 2.54, "resistivity_times_mean_free_path_1e-16_ohm_m2": 60.0, "lowest_plasma_frequency_eV": 0.88, "highest_plasma_frequency_eV": 2.19, "resistivity_times_mean_free_path_along_best_axis_1e-16_ohm_m2": 27.5, "resistivity_times_mean_free_path_along_worst_axis_1e-16_ohm_m2": 147}, "ground_state": {"method": "r²SCAN", "program": "dft", "energy_above_hull_meV_per_atom": 0, "magnetic_order": "none"}, "notes_on_the_results": {"notes": ["The plasma frequency is 0.88 eV in the ab plane and 2.19 along c, with a root mean square of 1.45. On their own k-mesh, these sums have 0.18 states per eV and atom at the Fermi level.", "The resistivity times λ is 147 × 10⁻¹⁶ Ω m² in the ab plane and 27.5 along c, with a harmonic mean of 60.0."]}, "run_times": {"this_property": ["r²SCAN single point with band energies (9 atoms, 468 k-points, bands at 72 k-points): 22 s on 4 vCPUs (AMD EPYC).", "r²SCAN single point with band energies, 4 runs (9 atoms, 468 k-points): from 14 s (bands at 216 k-points) to 21 s (bands at 320 k-points) on 16 vCPUs (AMD EPYC), summing to 73 s.", "BoltzTraP2, band interpolation and Boltzmann transport, 3 runs (9 atoms, 6 bands): from 3 s (72 irreducible k-points) to 6 s (464 irreducible k-points) on 4 vCPUs (Intel Xeon), summing to 12 s.", "Together these used 22 vCPU-minutes."]}}